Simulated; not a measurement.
{"formula": "K2SbAs", "space_group": "Amm2", "property": "relaxed structure and formation energy", "method": {"name": "r²SCAN+rVV10", "program": "dft"}, "notes": ["A learned potential took the relaxation's first steps, and DFT finished it. No distortion of lower symmetry was looked for, except any that an order of spins or orbitals brings, so the crystal may be unstable against one.", "The values with spin–orbit coupling rest on a further run, with no atom moved. All the others leave it out.", "The hull is built from a list of measured and predicted phases of these elements, in the same method. Most of those were relaxed by a learned potential and then loosely by DFT, which in a few left the potential's cell as it was.", "The states at the Fermi level are averaged over about 0.1 eV.", "A label such as K1 counts that element's sites, in the structure's order.", "The formation energy is relative to bcc K, rhombohedral Sb and grey As.", "Our list of phases has no other structure of this formula, so none was compared."], "values": {"formation_energy_eV_per_atom": -0.529, "energy_above_hull_meV_per_atom": 51, "cohesive_energy_eV_per_atom": 2.45, "band_gap_eV": 0.0, "states_at_fermi_level_per_eV_per_atom": 0.25, "unenhanced_sommerfeld_coefficient_mJ_per_K2_per_mol_of_atoms": 0.58, "density_g_per_cm3": 3.37, "volume_Å3_per_atom": 33.88, "magnetic_order": "none", "formation_energy_with_spin_orbit_eV_per_atom": -0.53, "band_gap_with_spin_orbit_eV": 0.0, "states_at_fermi_level_with_spin_orbit_per_eV_per_atom": 0.23, "dimensions_of_bonding": 3, "is_polar": true, "nearest_neighbours_Å": {"Sb–As": 2.7, "K–As": 3.39}, "neighbours": {"K1": "4 As at 3.50 Å [KAs₄, all to one side, with angles of 73, 103 and 159°]", "K2": "3 As (1 at 3.39 and 2 at 3.75 Å) and 4 Sb at 3.54 Å", "Sb": "2 As at 2.70 Å (101° apart)", "As": "2 Sb at 2.70 Å (101° apart) and 7 K (1 at 3.39, 4 at 3.50 and 2 at 3.75 Å)"}, "shortest_distances_of_other_pairs_Å": {"K–K": 3.82}, "lowest_mixture_of_other_formulas": [{"formula": "KAs", "space_group": "P2_12_12_1", "share_of_atoms": 0.5, "formation_energy_eV_per_atom": -0.592, "structure_is_from": "the Materials Project"}, {"formula": "KSb", "space_group": "P2_1/c", "share_of_atoms": 0.5, "formation_energy_eV_per_atom": -0.567, "structure_is_from": "the Materials Project"}], "energy_above_that_mixture_meV_per_atom": 51}, "structure": {"cell": {"a": 4.159, "b": 5.483, "c": 11.888}, "sites": [["K", "2a", 0, 0, 0], ["K", "2b", 0.5, 0, 0.2694], ["Sb", "2a", 0, 0, 0.6992], ["As", "2b", 0.5, 0, 0.5547]], "relaxed_in": "r²SCAN+rVV10", "before_relaxation": {"source": "a calculated one from the Alexandria database", "space_group": "Amm2", "cell": {"a": 4.347, "b": 5.466, "c": 12.16}, "sites": [["K", "2a", 0, 0, 0], ["K", "2b", 0.5, 0, 0.2724], ["Sb", "2a", 0, 0, 0.6981], ["As", "2b", 0.5, 0, 0.5629]]}}, "notes_on_the_results": {"notes": ["The relaxed crystal is itself among the listed phases, one from Alexandria.", "No moments survive from a start with parallel spins.", "It has no gap, as the valence and conduction bands overlap, by at least 0.40 eV.", "With spin–orbit coupling it has no gap, as the valence and conduction bands overlap by at least 0.38 eV. Without it there is none, as they overlap by at least 0.40 eV. The two overlaps come from different k-points, so a change in them needn't all be the coupling's."], "on_the_method": {"known_error": "On compounds with a large volume per atom in our tests, it missed measured formation enthalpies by 0.06 eV per atom and volumes by 1.7% on average. Its competing phases and elements may have used any of our builds. Put on one zero, their energies agreed within 0.13 meV per atom in nine of ten, but about one magnetic run in fifty ended in another state."}}, "run_times": {"relaxation_and_ground_state": ["The learned potential PET-MAD, first guess at the structure, which DFT may not use (4 atoms): 12 s on 4 vCPUs (AMD EPYC).", "r²SCAN+rVV10 single point, 3 runs (4 atoms): from 7 s (240 k-points, light settings) to 16 s (80 k-points, spin-polarised) on 4 vCPUs (Intel Xeon), summing to 38 s.", "r²SCAN+rVV10 relaxation (4 atoms, 280 k-points, 6 steps): 24 s on 4 vCPUs (Intel Xeon).", "r²SCAN+rVV10 relaxation (4 atoms, 1,536 k-points, 6 steps): 46 s on 16 vCPUs (Intel Xeon).", "r²SCAN+rVV10 single point with band energies, 2 runs (4 atoms, 320 k-points): 11 s (bands at 257 k-points) and 16 s (bands at 922 k-points) on 16 vCPUs (Intel Xeon).", "r²SCAN+rVV10 single point with band energies, 2 runs (4 atoms, 320 k-points, bands at 50 k-points): 15 to 19 s each on 4 vCPUs (Intel Xeon).", "r²SCAN+rVV10 single point with density of states (4 atoms, 1,296 k-points): 14 s on 16 vCPUs (Intel Xeon).", "r²SCAN+rVV10+SOC single point with density of states (4 atoms, 1,296 k-points): 54 s on 16 vCPUs (Intel Xeon).", "r²SCAN+rVV10+SOC single point with band energies (4 atoms, 1,296 k-points, bands at 13 k-points): 48 s on 16 vCPUs (Intel Xeon).", "Together these used 58 vCPU-minutes."]}}